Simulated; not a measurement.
{"material": "amorphous Zr₅₀Hf₄₂La₈ oxide", "nominal_atomic_percent": {"Hf": 14.19, "La": 2.7, "O": 66.22, "Zr": 16.89}, "how_its_cells_were_made": "The learned potential PET-MAD-S 1.6 cooled 6 melts of about 99 atoms (starting temperature 4000 to 4500 K) at 88 to 300 K/ps, with its pressure corrected to DFT's, to 45% of their starting temperature, and then to 300 K in a few ps. VASP, in r²SCAN+rVV10 without spin, then relaxed each glass's atoms and volume at 0 K. Springs kept the hot anions from pairing. So fast a quench leaves more disorder than a real glass has, and the composition may really crystallise or unmix.", "cell": "Number 5 of 6. One cell's values scatter about the glass's.", "atoms_in_the_cell": {"Hf": 14, "La": 4, "O": 66, "Zr": 16}, "structure": {"method": "A learned potential's quench, last relaxed in r²SCAN+rVV10 by our DFT code.", "cubic_cell_side_angstrom": 10.816, "positions_angstrom": {"Hf": [[7.46, 8.11, 9.36], [4.07, 3.56, 4.11], [4.65, 9.94, 9.78], [1.03, 0.54, 9.58], [5.09, 3.9, 7.45], [1.32, 4.16, 2.94], [4.57, 5.39, 1.33], [0.64, 8.03, 3.41], [8.62, 7.76, 5.96], [5.89, 8.91, 6.37], [9.5, 2.49, 3.3], [1.86, 7.66, 0.3], [3.33, 0.87, 6.79], [7.33, 4.83, 9.69]], "La": [[6.87, 1.55, 5.5], [1.3, 8.88, 7.13], [1.94, 0.64, 2.02], [7.8, 1.02, 9.52]], "O": [[7.87, 6.5, 2.75], [0.28, 2.46, 2.01], [8.41, 9.41, 2.03], [7.82, 3.46, 3.97], [9.95, 8.6, 4.69], [3.85, 10.58, 3.08], [3.42, 8.42, 10.18], [0.63, 7.49, 9.53], [2.35, 10.38, 5.78], [4.37, 8.02, 5.23], [5.88, 5.64, 8.28], [5.43, 0.76, 8.99], [0.83, 4.56, 9.53], [1.7, 7.47, 5.03], [2.14, 4.68, 5.01], [10.15, 0.74, 0.07], [2.57, 2.56, 3.29], [9.74, 1.09, 4.86], [10.24, 7.23, 6.99], [0.08, 10.79, 7.81], [10.46, 3.89, 6.98], [5.01, 7.18, 2.21], [8.33, 6.4, 8.63], [5.66, 4.6, 3.16], [5.95, 3.31, 9.21], [8.88, 3.68, 1.68], [7.55, 9.69, 5.14], [6.81, 3.81, 6.33], [3.15, 5.08, 2.71], [0.05, 6.08, 3.45], [1.15, 9.7, 0.09], [4.44, 2.51, 5.87], [6.72, 7.14, 5.56], [0.05, 10.02, 2.74], [1.64, 2.09, 6.64], [8.78, 9.6, 9.72], [4.77, 5.12, 5.49], [3.24, 6.03, 10.74], [5.5, 8.56, 8.43], [0.22, 2.29, 8.9], [5.19, 10.75, 6.27], [2.83, 10.67, 8.58], [8.51, 7.54, 0.36], [3.52, 2.65, 8.37], [8.39, 1.47, 7.28], [4.45, 3.41, 0.95], [2.38, 8.25, 2.29], [3.27, 7.61, 7.55], [8.84, 5.78, 5.37], [10.65, 3.69, 4.32], [8.58, 3.16, 9.8], [7.9, 1.07, 2.98], [3.47, 5.09, 7.83], [6.01, 9.34, 2.91], [6.62, 4.79, 0.74], [6.45, 1.68, 0.72], [0.5, 4.86, 1.24], [2.18, 1.8, 10.67], [5.43, 2.03, 3.3], [6.03, 6.92, 10.47], [10.81, 7.65, 1.42], [4.17, 0.34, 0.57], [9.41, 5.26, 10.49], [1.27, 5.73, 7.19], [7.72, 8.79, 7.45], [6.31, 9.5, 0.09]], "Zr": [[5.62, 0.35, 2.1], [6.87, 7.92, 1.61], [10.43, 3.32, 10.79], [4.35, 2.17, 10.24], [3.14, 6.28, 5.99], [10.34, 1.71, 6.86], [0.03, 5.36, 5.56], [4.11, 8.63, 3.37], [6.92, 5.21, 4.84], [1.7, 3.76, 7.9], [6.81, 3.23, 2.04], [8.97, 10.23, 3.79], [4.32, 6.75, 9.05], [9.87, 9.45, 0.59], [9.49, 5.97, 1.58], [10.43, 6.03, 8.72]]}}, "density": {"method": "The volume that VASP's r²SCAN+rVV10 gave after the learned potential's quench.", "known_error": "It was 4% from the measured density (root mean square) in 45 oxide glasses and dense films.", "g_per_cm3": 7.31}, "thermal_conductivity": {"method": "Calculated by the harmonic theory of Allen and Feldman, in r²SCAN+rVV10 without spin, by our plane-wave PAW DFT code. That relaxed the cell's atoms again at its volume, to 0.003 eV/Å, and found its force constants by perturbation theory, at 500 eV and Γ. They were interpolated to 4×4×4 wavevectors, with the long-ranged forces of the Born charges. A mode's diffusivity sums its couplings to the others by the heat flux, and we gave that sum's delta function a Gaussian's standard deviation of 1.1 meV, which is four spacings of the lower half of the modes. The modes have Bose–Einstein statistics, and the structure is frozen at every temperature. Anharmonicity, the long free paths of sound waves, any electrons' heat and a film's interfaces are left out.", "known_error": "It usually reads low, and it failed its check on films. For about 55 bulk oxide glasses at room temperature, it gave a median 0.8 of the measured value, and 0.65 to 1.1 for eight in ten. About a quarter of those were measured as diffusivities, which we multiplied by our own heat capacities. For 19 oxide and nitride films the median was 0.8 too, but that range was 0.5 to 1.6, and it predicted the changes between one laboratory's films no better than assuming none. In–Zn and In–Ga–Zn oxides read 0.45 to 0.75, and no oxide of Hf or Zr could be checked. Other temperatures are nearly unchecked, and the cold values can be much lower still, as Si₃N₄'s was at 100 K.", "at_300_k_w_per_m_k": 0.879, "along_x_y_and_z_at_300_k_w_per_m_k": [0.933, 0.88, 0.824], "by_temperature_w_per_m_k": {"100 K": 0.425, "150 K": 0.598, "200 K": 0.726, "250 K": 0.816, "300 K": 0.879, "400 K": 0.956, "500 K": 0.998, "600 K": 1.02}}, "dielectric_response": {"method": "Perturbation theory in r²SCAN+rVV10 by our DFT code, on a shifted 2×2×2 mesh, with the ions' part from the harmonic modes at Γ. One soft mode can dominate that part in a cell.", "known_error": "These weren't themselves checked against measurements. In 356 oxide cells both constants were a median 2% above those of a method in VASP, whose static constant erred by about 25% against measured oxides. That one was 1.6 to 1.8 times too high for five of nine films with much La or Zr, and only 0.4 to 0.6 of the four highest measured constants, those of Nb₂O₅, SrTa₂O₆, LaLuO₃ and a bismuth borate.", "electronic_dielectric_constant": 4.57, "static_dielectric_constant": 24.0, "mean_born_charges_e": {"Hf": 5.0, "La": 4.34, "O": -2.54, "Zr": 5.02}}, "notes_on_the_results": {"remarks": ["2 of the 6 melts showed Bragg peaks at first, and ended amorphous only when cooled again, faster."]}, "run_times": ["r²SCAN+rVV10 relaxation, perturbation theory with a field and Allen–Feldman sums in our DFT code (100 atoms): 742 s on 16 vCPUs (AMD EPYC)."]}